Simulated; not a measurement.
{"formula": "Hf3Fe2Zn", "space_group": "P4/mmm", "property": "relaxed structure and formation energy", "method": {"name": "r²SCAN", "program": "dft", "known_error": "On magnetic metals in our tests, it missed measured formation enthalpies by 0.08 eV per atom and volumes by 2% on average. Its competing phases and elements may have used any of our builds. Put on one zero, their energies agreed within 0.13 meV per atom in nine of ten, but about one magnetic run in fifty ended in another state."}, "notes": ["A learned potential took the relaxation's first steps, and DFT finished it. No distortion of lower symmetry was looked for, except any that an order of spins or orbitals brings, so the crystal may be unstable against one.", "The values with spin–orbit coupling rest on a further run, with no atom moved and the spins started along c. All the others leave it out.", "The hull is built from a list of measured and predicted phases of these elements, in the same method. Most of those were relaxed by a learned potential and then loosely by DFT, which in a few left the potential's cell as it was.", "In our tests the cohesive energies of 22 transition metals missed by 0.4 eV per atom on average, and a compound carries its elements' errors in proportion.", "The states at the Fermi level are averaged over about 0.1 eV.", "A label such as Hf1 counts that element's sites, in the structure's order.", "The formation energy is relative to hcp Hf, ferromagnetic bcc Fe and hcp Zn.", "Our list of phases has no other structure of this formula, so none was compared.", "r²SCAN puts the magnetic metals Cr, Fe and Co too low in energy beside many of their compounds, so one that has been made can seem unstable, most of all where that element is among its competing phases. In our tests, the formation energies of CoSb, Co₂P, Zr₂Co, HfCo₂, FeGe, FeSi and Cr₃Si lay about 0.1 to 0.2 eV per atom above measured ones, but those of Pt's alloys with Cr or Fe (CrPt₃, FePt, FePt₃ and Fe₃Pt) lay about as far below.", "r²SCAN can give a metal moments that are too large, or that the real one lacks, and can choose the wrong order."], "caution": "Some of these results are doubtful; see the notes after them.", "structure": {"cell": {"a": 3.205, "c": 9.581}, "sites": [["Hf", "1a", 0, 0, 0], ["Hf", "2g", 0, 0, 0.3198], ["Fe", "2h", 0.5, 0.5, 0.1658], ["Zn", "1d", 0.5, 0.5, 0.5]], "relaxed_in": "r²SCAN", "before_relaxation": {"source": "a calculated one from the Alexandria database", "space_group": "P4/mmm", "cell": {"a": 3.177, "c": 9.716}, "sites": [["Hf", "1a", 0, 0, 0], ["Hf", "2g", 0, 0, 0.3189], ["Fe", "2h", 0.5, 0.5, 0.1626], ["Zn", "1d", 0.5, 0.5, 0.5]]}}, "values": {"formation_energy_eV_per_atom": -0.176, "energy_above_hull_meV_per_atom": 54, "cohesive_energy_eV_per_atom": 5.16, "band_gap_eV": 0.0, "states_at_fermi_level_per_eV_per_atom": 0.49, "unenhanced_sommerfeld_coefficient_mJ_per_K2_per_mol_of_atoms": 1.16, "density_g_per_cm3": 12.02, "volume_Å3_per_atom": 16.41, "magnetic_order": "antiferromagnetic", "kind_of_order_is_decided_in_this_method": false, "net_moment_μB_per_formula_unit": 0.0, "formation_energy_with_spin_orbit_eV_per_atom": -0.185, "band_gap_with_spin_orbit_eV": 0.0, "states_at_fermi_level_with_spin_orbit_per_eV_per_atom": 0.5, "dimensions_of_bonding": 3, "is_polar": false, "nearest_neighbours_Å": {"Hf–Fe": 2.7, "Hf–Zn": 2.85}, "neighbours": {"Hf1": "8 Fe at 2.77 Å and 6 Hf (2 at 3.06 and 4 at 3.21 Å)", "Hf2": "4 Fe at 2.70 Å, 4 Zn at 2.85 Å and 6 Hf (1 at 3.06, 4 at 3.21 and 1 at 3.45 Å)", "Fe": "8 Hf (4 at 2.70 and 4 at 2.77 Å), 5 Fe (1 at 3.18 and 4 at 3.21 Å) and 1 Zn at 3.20 Å", "Zn": "8 Hf at 2.85 Å, 2 Fe at 3.20 Å and 4 Zn at 3.21 Å"}, "lowest_mixture_of_other_formulas": [{"formula": "HfFe2", "space_group": "Fd-3m", "share_of_atoms": 0.5, "formation_energy_eV_per_atom": -0.256, "structure_is_from": "the Materials Project"}, {"formula": "Hf2Zn", "space_group": "I4/mmm", "share_of_atoms": 0.5, "formation_energy_eV_per_atom": -0.202, "structure_is_from": "the Materials Project"}], "energy_above_that_mixture_meV_per_atom": 54}, "notes_on_the_results": {"notes": ["The magnetic order is undecided, since the lowest states are too close to rank with confidence."]}, "run_times": {"relaxation_and_ground_state": ["The learned potential PET-OMat, first guess at the structure, which DFT may not use (6 atoms): 9 s on 4 vCPUs (AMD EPYC).", "r²SCAN single point, 5 runs (spin-polarised): from 20 s (6 atoms, 100 k-points) to 41 s (6 atoms, 392 k-points, light settings) on 4 vCPUs (AMD EPYC), summing to 2.7 min.", "r²SCAN relaxation, 4 runs (spin-polarised): from 15 s (6 atoms, 324 k-points, 7 steps) to 42 s (12 atoms, 192 k-points, 6 steps) on 16 vCPUs (AMD EPYC), summing to 96 s.", "r²SCAN relaxation (6 atoms, 384 k-points, 5 steps): 16 s on 4 vCPUs (AMD EPYC).", "r²SCAN single point, 17 runs: from 8 s (6 atoms, 432 k-points, light settings) to 38 s (12 atoms, 216 k-points, spin-polarised, light settings) on 4 vCPUs (AMD EPYC), summing to 7.4 min.", "r²SCAN single point, 6 runs (spin-polarised): from 16 s (12 atoms, 216 k-points, light settings) to 43 s (24 atoms, 128 k-points, light settings) on 16 vCPUs (AMD EPYC), summing to 2.2 min.", "r²SCAN single point with band energies (12 atoms, 484 k-points, bands at 126 k-points, spin-polarised): 35 s on 16 vCPUs (AMD EPYC).", "r²SCAN single point with density of states (12 atoms, 98 k-points, 784-point k-mesh for the density of states, spin-polarised): 23 s on 16 vCPUs (AMD EPYC).", "r²SCAN+SOC single point with density of states (12 atoms, 98 k-points, 784-point k-mesh for the density of states): 77 s on 16 vCPUs (AMD EPYC).", "Together these used 2.3 vCPU-hours."]}}